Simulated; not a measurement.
{"title": "First ligand exchange, on hydroxylated α-Al₂O₃(0001), with 15.3 bridging OH per nm²: W(NtBu)₂(NMe₂)₂ binds at O–H and loses NMe₂ as HNMe₂", "sort": "first ligand exchange", "process": "Steps of this sort occur in a precursor's half-cycle of atomic layer deposition. These molecules and this surface are one of many combinations that were calculated for comparison, and need not be a working process.", "equation": "O–H* + W(NtBu)₂(NMe₂)₂ → O–W(NtBu)₂(NMe₂)* + HNMe₂", "notation": "A star marks what is bound to the surface. NtBu is tert-butylimido and NMe₂ is dimethylamido.", "surface": "hydroxylated α-Al₂O₃(0001), with 15.3 bridging OH per nm²", "molecules": ["W(NtBu)₂(NMe₂)₂, bis(tert-butylimido)bis(dimethylamido)tungsten (BTBMW)", "HNMe₂, dimethylamine"], "series": [{"series": "on several surfaces: W(NtBu)₂(NMe₂)₂ binds at X–H and loses NMe₂ as HNMe₂", "what_changes": "the surface", "here": "hydroxylated α-Al₂O₃(0001), with 15.3 bridging OH per nm²"}, {"series": "on hydroxylated α-Al₂O₃(0001), with 15.3 bridging OH per nm²: M(NtBu)₂(NMe₂)₂ binds at O–H and loses NMe₂ as HNMe₂", "what_changes": "the central atom M", "here": "W"}, {"series": "on hydroxylated α-Al₂O₃(0001), with 15.3 bridging OH per nm²: W(NtBu)₂(NMe₂)₂ loses one NMe₂ after another, the first as it arrives from the gas", "what_changes": "the number of ligands already lost", "here": 0}], "method": {"slab": "The slab was cut from the bulk crystal, with 4 Al–O₃–Al layers, of which the lowest is held. Each outer Al was replaced by three H. Its back is bare and relaxed. The cell has r²SCAN+rVV10's own lattice constants. For this record DFT relaxed all but the 35 held atoms of the slab's 154 (Al₄₉H₂₁O₈₄), in a periodic cell of 12.58 by 12.58 Å at 120° (1.37 nm²) that is 27.5 Å high.", "dft": "Plane-wave PAW DFT in our DFT code, with a cutoff of 540 eV (around which the plane waves fade out), the Γ point alone, Gaussian smearing of 0.01 eV and a dipole correction. Each gas is one molecule in a box, at the same cutoff. Structures were converged on r²SCAN+rVV10's own forces, to 0.03 eV/Å unless a doubt says otherwise, by our optimiser, in which a learned potential only chooses the next point. Each energy is then a single point with a search for lower electronic states, magnetic ones included. The values in HSE06-D3(BJ), rev-vdW-DF2, RPBE and ωB97M-V are such single points on r²SCAN+rVV10's structures, and not those methods' own minima or saddles. RPBE has no dispersion term, so can put a state that dispersion binds, as it does a large adsorbed molecule, far too high. The values on a finer k-mesh are single points on the same structures. VASP 6.6.1 repeated r²SCAN+rVV10's single points, with its own PAW datasets and a cutoff of 600 eV.", "search": "Paths were searched with the potential PET-MAD (PET-MAD-S 1.6, learned from r²SCAN without spin), with D3(BJ) added. From 28 choices of reacting atoms it relaxed 224 poses with the bonds half made, tried to climb from 42 of them to saddles, and drove the bonds from 20 other starts, and found 30 paths, repeats included. The choices were of these sorts: at an OH bonded to two Al, with that group's own hydrogen; at an OH bonded to two Al, with the proton of a neighbour, an OH bonded to two Al; at an OH bonded to two Al, with that group's own hydrogen, from a start that also touches an OH bonded to two Al. A second learned potential made 192 further searches for saddles and relaxed 200 poses of the adsorbed gas. The path that is given began as the second potential's proposal. 9 of the lowest paths were then tried in DFT. The record gives one that runs downhill from the gas if there is one, and otherwise the lowest, preferring those without side reactions. Each saddle has a negative curvature in DFT, and was followed down on both sides. A lower path, or another reaction altogether, may exist. Any barrier between the gas and the path's start wasn't searched for in DFT.", "zero_point_terms": "They are harmonic, from the vibrations of 20 atoms at and around the reacting bonds, with all the others held. Each is for r²SCAN+rVV10's own states, and needn't suit a method whose value is between others. None is given for a value whose free molecule isn't wholly among those atoms.", "warnings": "The optimiser's points go through the program's interface for dynamics, which can warn of a trajectory's energy whenever the search jumps to an unrelated structure. A real change of electronic state at a given structure shows against its single point, and is then listed as a doubt."}, "known_errors": ["This sort of step missed our check against measurements. Against 4 measured apparent activation energies, of silanes with silica's OH and of water with Al–CH₃, with zero-point terms added, r²SCAN+rVV10 was off by 0.27 eV on average (31% of their mean size), and too low in 2. On the same structures the error was 0.26 eV (30%) in HSE06-D3(BJ), 0.28 eV (33%) in rev-vdW-DF2, 0.48 eV (56%) in RPBE. Of 5 differences over 0.3 eV between those cases, r²SCAN+rVV10 had the right sign in 3, and was off by 0.45 eV (55%) on average. One reference was measured in supercritical CO₂, and one is our slope through two measured rates. No barrier of a metal precursor, or on a nitride, was checked. As a rough test of energies, one molecule's ligand exchanges in r²SCAN+rVV10 released this share of a whole cycle's measured heat, which includes the film's condensation: 72% for Al₂O₃.", "In 97 random steps of this kind, searched with one potential, a second search with twice the tries found a path more than 0.1 eV lower, or one with no barrier, in 16, where barriers averaged 0.9 eV. Three slower ones hadn't ended, and neither search can find a mechanism that wasn't among its routes.", "On our structures, mostly of non-metals, VASP's single points repeated 133 of r²SCAN+rVV10's barriers to 0.008 eV on average (1% of their mean size), and 159 reaction energies to 0.012 eV (1%). A finer k-mesh moved such values by under 0.01 eV on average (under 1%), and by 0.17 eV at most.", "Energies are electronic ones, extrapolated to no smearing, with no zero-point, thermal or entropy terms and no spin–orbit coupling. They hold for this slab and coverage, and the slab's size wasn't varied for this case."], "doubts": ["Some of these results are doubtful; see the notes after them."], "reacting_bonds": {"site_and_mechanism": "at an OH bonded to two Al, with the proton of a neighbour, an OH bonded to two Al", "bonds_to_form": ["H141–N194", "W155–O114"], "bonds_to_break": ["O121–H141"], "bonds_free_to_break_or_stay": ["W155–N194"]}, "outcome": "One saddle was found on the path.", "values": [{"quantity": "barrier", "definition": "The energy of the saddle less that of the adsorbed complex. The path itself starts 0.22 eV above the latter, and no barrier between those two was calculated.", "eV": {"r²SCAN+rVV10": 0.75, "HSE06-D3(BJ)": 0.78, "rev-vdW-DF2": 0.75, "RPBE": 1.84, "ωB97M-V": 0.91, "r²SCAN+rVV10 on a finer k-mesh": 0.74, "r²SCAN+rVV10 in VASP": 0.74}, "agreement": "The slab's 4 methods with dispersion span 0.16 eV, or 21% of r²SCAN+rVV10's value.", "zero_point_term_to_add_eV": {"r²SCAN+rVV10": -0.07}}, {"quantity": "saddle's energy from the gas", "definition": "The energy of the saddle less that of the reactants apart. It's negative where the saddle lies below the gas's level.", "eV": {"r²SCAN+rVV10": -0.25, "HSE06-D3(BJ)": -0.37, "rev-vdW-DF2": -0.08, "RPBE": 2.45, "ωB97M-V": -0.17, "r²SCAN+rVV10 on a finer k-mesh": -0.25, "r²SCAN+rVV10 in VASP": -0.28}, "agreement": "The slab's 4 methods with dispersion agree on the sign, and span 0.29 eV, or 116% of r²SCAN+rVV10's value. RPBE, without dispersion, has the opposite sign to r²SCAN+rVV10."}, {"quantity": "reverse barrier", "definition": "The energy of the saddle less that of the path's end.", "eV": {"r²SCAN+rVV10": 0.48, "HSE06-D3(BJ)": 0.48, "rev-vdW-DF2": 0.46, "RPBE": 0.44, "ωB97M-V": 0.59, "r²SCAN+rVV10 on a finer k-mesh": 0.48, "r²SCAN+rVV10 in VASP": 0.48}, "agreement": "The slab's 4 methods with dispersion span 0.13 eV, or 27% of r²SCAN+rVV10's value.", "zero_point_term_to_add_eV": {"r²SCAN+rVV10": -0.15}}, {"quantity": "largest rise", "definition": "Each method's own largest rise from one state to a later one, between the reactants and the products, among the states that it calculated. In r²SCAN+rVV10 it's from the adsorbed complex to the saddle.", "eV": {"r²SCAN+rVV10": 0.75, "HSE06-D3(BJ)": 0.78, "rev-vdW-DF2": 0.75, "RPBE": 2.45, "ωB97M-V": 0.91, "r²SCAN+rVV10 on a finer k-mesh": 0.74, "r²SCAN+rVV10 in VASP": 0.74}, "agreement": "The slab's 4 methods with dispersion span 0.16 eV, or 21% of r²SCAN+rVV10's value.", "zero_point_term_to_add_eV": {"r²SCAN+rVV10": -0.07}}, {"quantity": "adsorption energy", "definition": "The energy of the adsorbed complex less that of the reactants apart. It's negative where the gas binds, before it reacts. Only places near the reacting sites were searched.", "eV": {"r²SCAN+rVV10": -0.99, "HSE06-D3(BJ)": -1.15, "rev-vdW-DF2": -0.83, "RPBE": 0.61, "ωB97M-V": -1.09, "r²SCAN+rVV10 on a finer k-mesh": -0.99, "r²SCAN+rVV10 in VASP": -1.01}, "agreement": "The slab's 4 methods with dispersion agree on the sign, and span 0.32 eV, or 32% of r²SCAN+rVV10's value. RPBE, without dispersion, has the opposite sign to r²SCAN+rVV10."}, {"quantity": "reaction energy", "definition": "The energy of the products apart less that of the reactants apart. It's negative where the step releases energy. The surface after was relaxed from this path's end, and may not be in its lowest form.", "eV": {"r²SCAN+rVV10": -1.47, "HSE06-D3(BJ)": -1.75, "rev-vdW-DF2": -1.26, "RPBE": 0.36, "ωB97M-V": -1.59, "r²SCAN+rVV10 on a finer k-mesh": -1.47, "r²SCAN+rVV10 in VASP": -1.49}, "agreement": "The slab's 4 methods with dispersion agree on the sign, and span 0.49 eV, or 33% of r²SCAN+rVV10's value. RPBE, without dispersion, has the opposite sign to r²SCAN+rVV10."}, {"quantity": "reaction energy to the lowest product found", "definition": "The same equation's energy, to the lowest product of a separate search over sites and conformers, which a learned potential proposed and DFT relaxed. No path to that product was calculated. This case's series take this value. Its route or site, before it relaxed: at an OH bonded to two Al, with that group's own hydrogen. In it O114 is bonded to Al110, Al100 and W155; W155 is bonded to N160, N174, O114, N185, O128 and O121. It's the lower of the two in r²SCAN+rVV10, but in HSE06-D3(BJ) and RPBE the product of the plain reaction energy lies lower.", "eV": {"r²SCAN+rVV10": -1.54, "HSE06-D3(BJ)": -1.69, "rev-vdW-DF2": -1.28, "RPBE": 0.66, "ωB97M-V": -1.67, "r²SCAN+rVV10 on a finer k-mesh": -1.53, "r²SCAN+rVV10 in VASP": -1.55}, "agreement": "The slab's 4 methods with dispersion agree on the sign, and span 0.41 eV, or 27% of r²SCAN+rVV10's value. RPBE, without dispersion, has the opposite sign to r²SCAN+rVV10."}, {"quantity": "reaction energy before anything leaves", "definition": "The energy of the path's end less that of the reactants apart.", "eV": {"r²SCAN+rVV10": -0.72, "HSE06-D3(BJ)": -0.85, "rev-vdW-DF2": -0.54, "RPBE": 2.01, "ωB97M-V": -0.76, "r²SCAN+rVV10 on a finer k-mesh": -0.73, "r²SCAN+rVV10 in VASP": -0.75}, "agreement": "The slab's 4 methods with dispersion agree on the sign, and span 0.31 eV, or 43% of r²SCAN+rVV10's value. RPBE, without dispersion, has the opposite sign to r²SCAN+rVV10."}, {"quantity": "desorption energy of what leaves", "definition": "The energy of the products apart less that of the path's end. It includes the surface's relaxation afterwards, and no barrier to it was searched for.", "eV": {"r²SCAN+rVV10": -0.74, "HSE06-D3(BJ)": -0.9, "rev-vdW-DF2": -0.72, "RPBE": -1.66, "ωB97M-V": -0.82, "r²SCAN+rVV10 on a finer k-mesh": -0.74, "r²SCAN+rVV10 in VASP": -0.73}, "agreement": "The slab's 4 methods with dispersion agree on the sign, and span 0.18 eV, or 24% of r²SCAN+rVV10's value. RPBE, without dispersion, has the same sign as r²SCAN+rVV10.", "zero_point_term_to_add_eV": {"r²SCAN+rVV10": -0.1}}], "rate_constants": {"about": "log₁₀ of rates in s⁻¹ over one saddle at one site, by harmonic transition-state theory. Each takes its method's energies, and r²SCAN+rVV10's quantum vibrations of the atoms that the zero-point terms cover, with those under 50 cm⁻¹ raised to that. The spread is that of the methods with dispersion. It isn't the whole error, since tunnelling, other paths, anharmonic motion and the other atoms' entropy are left out. None is given where a barrier is too low for the theory, or from a molecule that the method binds by under 3kT. They haven't been checked against measurements, and aren't rates of growth or etching.", "tables": [{"of": "From the adsorbed complex over the saddle. The molecule can desorb instead, so this doesn't rank gases by how readily they react.", "rates": [{"celsius": 100, "log10_per_second": {"r²SCAN+rVV10": 2.6, "HSE06-D3(BJ)": 2.1, "rev-vdW-DF2": 2.5, "RPBE": null, "ωB97M-V": 0.4}, "spread_in_decades": 2.2}, {"celsius": 200, "log10_per_second": {"r²SCAN+rVV10": 4.5, "HSE06-D3(BJ)": 4.1, "rev-vdW-DF2": 4.4, "RPBE": null, "ωB97M-V": 2.7}, "spread_in_decades": 1.8}, {"celsius": 300, "log10_per_second": {"r²SCAN+rVV10": 5.7, "HSE06-D3(BJ)": 5.3, "rev-vdW-DF2": 5.6, "RPBE": null, "ωB97M-V": 4.2}, "spread_in_decades": 1.5}, {"celsius": 400, "log10_per_second": {"r²SCAN+rVV10": 6.5, "HSE06-D3(BJ)": 6.2, "rev-vdW-DF2": 6.4, "RPBE": null, "ωB97M-V": 5.2}, "spread_in_decades": 1.3}]}]}, "states": {"about": "All of these are r²SCAN+rVV10's, unless a key names another method. An atom's number is its place in the cell, and a bonded neighbour is any atom within about 1.3 times the sum of the covalent radii, which at a saddle can be a mere contact. Energies count from the surface before the step, with any arriving gas far away. An imaginary wavenumber is from DFT's curvature along a direction that the optimiser's model gave, so its size is a lower limit. Stiff vibrations are the harmonic ones above 1300 cm⁻¹, of the atoms around the reacting bonds alone. A slab's gap and edges are those of the whole thin slab at its k-points, surface states and underside included, so they aren't the material's own. Where a molecule has no bound empty level, its LUMO is a state of its box. The dipole is the whole cell's, and is positive where its positive end is on top.", "in_order": [{"state": "the surface before the step", "is": "a minimum", "lengths_Å": {"O121–H141": 0.96}, "stiff_vibrations_per_cm": [3837, 3897], "bonded_neighbours_Å": {"O114": "H135 0.96, Al110 1.83, Al100 1.94", "O121": "H141 0.96, Al107 1.82, Al100 1.93", "H141": "O121 0.96"}, "bader_charges_e": {"O114": -1.43, "O121": -1.44, "H141": 0.57}, "gap_eV": {"r²SCAN+rVV10": 5.0, "HSE06-D3(BJ)": 5.69}, "band_edges_from_the_vacuum_eV": {"r²SCAN+rVV10": {"highest_filled": -5.57, "lowest_empty": -0.57}, "HSE06-D3(BJ)": {"highest_filled": -6.32, "lowest_empty": -0.63}}, "dipole_e_Å": 0.84}, {"state": "the arriving gas", "is": "a molecule of WC₁₂H₃₀N₄", "lengths_Å": {"W155–N194": 1.96}, "bonded_neighbours_Å": {"W155": "N174 1.77, N160 1.77, N194 1.96, N185 1.96", "N194": "C195 1.45, C193 1.45, W155 1.96"}, "bader_charges_e": {"W155": 2.5, "N194": -1.22}, "homo_lumo_gap_eV": {"r²SCAN+rVV10": 4.03, "HSE06-D3(BJ)": 4.63}}, {"state": "the adsorbed complex", "is": "a minimum off the path, the lowest that was found with the gas whole, which may lie at another site", "energy_eV": -0.99, "lengths_Å": {"W155–N194": 1.96, "H166–H142": 2.0, "H181–H141": 2.01}, "bonded_neighbours_Å": {"H141": "O121 0.96", "H142": "O122 0.96", "W155": "N174 1.77, N160 1.77, N185 1.96, N194 1.96", "H166": "C158 1.09", "H181": "C173 1.09", "N194": "C195 1.45, C193 1.45, W155 1.96"}, "bader_charges_e": {"H141": 0.57, "H142": 0.57, "W155": 2.5, "H166": 0.02, "H181": 0.02, "N194": -1.22, "sum over the atoms from the gas": 0.01}, "gap_eV": {"r²SCAN+rVV10": 3.83, "HSE06-D3(BJ)": 4.32}, "dipole_e_Å": 0.82}, {"state": "the path's start", "is": "a minimum", "energy_eV": -0.77, "lengths_Å": {"H141–N194": 1.98, "W155–O114": 3.41, "O121–H141": 0.97, "W155–N194": 1.98}}, {"state": "the saddle", "is": "a saddle", "energy_eV": -0.25, "lengths_Å": {"H141–N194": 1.28, "W155–O114": 2.19, "O121–H141": 1.2, "W155–N194": 2.17}, "angles_deg": {"O121–H141–N194": 168, "W155–N194–H141": 113, "N194–W155–O114": 78}, "imaginary_wavenumber_per_cm": 593, "bonded_neighbours_Å": {"O114": "H135 0.98, Al110 1.91, W155 2.19", "O121": "H141 1.20, Al107 1.79, Al100 1.83", "H141": "O121 1.20, N194 1.28", "W155": "N174 1.77, N160 1.77, N185 2.06, N194 2.17, O114 2.19", "N194": "H141 1.28, C195 1.46, C193 1.47, W155 2.17"}, "bader_charges_e": {"O114": -1.39, "O121": -1.55, "H141": 0.58, "W155": 2.55, "N194": -1.17}, "gap_eV": {"r²SCAN+rVV10": 3.81, "HSE06-D3(BJ)": 4.55}, "dipole_e_Å": 0.9, "other_bonds_since_the_reactants": "Al100–O114 parted"}, {"state": "the path's end", "is": "a minimum", "energy_eV": -0.72, "lengths_Å": {"H141–N194": 1.04, "W155–O114": 1.99, "O121–H141": 2.32, "W155–N194": 2.3}, "bonded_neighbours_Å": {"O114": "Al110 1.88, W155 1.99", "O121": "H135 0.98, Al107 1.82, Al100 1.88", "H141": "N194 1.04", "W155": "N160 1.78, N174 1.79, N185 2.08, N194 2.30, O114 1.99", "N194": "H141 1.04, C193 1.47, C195 1.47, W155 2.30"}, "bader_charges_e": {"O114": -1.42, "O121": -1.49, "H141": 0.5, "W155": 2.59, "N194": -1.14}, "gap_eV": {"r²SCAN+rVV10": 3.46, "HSE06-D3(BJ)": 4.29}, "dipole_e_Å": 0.8, "other_bonds_since_the_reactants": "O121–H135 formed, and Al100–O114 and O114–H135 parted"}, {"state": "the surface after the step", "is": "a minimum", "lengths_Å": {"W155–O114": 1.9}, "stiff_vibrations_per_cm": [3622], "bonded_neighbours_Å": {"O114": "Al110 1.85, Al100 2.02, W155 1.90", "O121": "H135 0.97, Al107 1.81, Al100 1.90", "W155": "N174 1.77, N160 1.77, N185 1.98, O114 1.90"}, "bader_charges_e": {"O114": -1.41, "O121": -1.48, "W155": 2.6}, "gap_eV": {"r²SCAN+rVV10": 4.46, "HSE06-D3(BJ)": 5.11}, "band_edges_from_the_vacuum_eV": {"r²SCAN+rVV10": {"highest_filled": -5.25, "lowest_empty": -0.79}, "HSE06-D3(BJ)": {"highest_filled": -5.84, "lowest_empty": -0.73}}, "dipole_e_Å": 0.94, "other_bonds_since_the_reactants": "O121–H135 formed, and O114–H135 parted"}, {"state": "the leaving gas", "is": "a molecule of C₂H₇N", "lengths_Å": {"H141–N194": 1.01}, "bonded_neighbours_Å": {"H141": "N194 1.01", "N194": "H141 1.01, C195 1.45, C193 1.45"}, "bader_charges_e": {"H141": 0.34, "N194": -1.03}, "homo_lumo_gap_eV": {"r²SCAN+rVV10": 5.14, "HSE06-D3(BJ)": 5.59}}]}, "structures": {"about": "Positions in Å of the reacting groups and the atoms that hold them, with the vacuum along +z. The slab is periodic in its plane, so two bonded atoms may be printed a cell apart. The minima and saddles are r²SCAN+rVV10's.", "the path's start": "Al100 1.79 5.20 11.43; Al107 -0.92 4.70 11.73; Al110 2.72 7.79 11.71; O114 1.61 6.70 12.64; O121 0.61 4.28 12.61; H135 0.80 7.23 12.62; H141 0.77 4.71 13.47; W155 1.39 6.84 16.04; C156 5.15 5.96 16.49; C157 4.42 7.31 16.55; C158 5.24 8.36 15.78; C159 4.25 7.76 18.00; N160 3.13 7.15 15.92; H161 5.21 5.62 15.46; H162 4.61 5.21 17.07; H163 6.16 6.05 16.90; H164 4.64 9.26 15.62; H165 6.13 8.62 16.35; H166 5.58 7.97 14.82; H167 3.65 7.04 18.55; H168 3.74 8.73 18.03; H169 5.22 7.86 18.49; C170 1.32 5.47 19.69; C171 0.56 6.66 19.11; C172 -0.95 6.41 19.25; C173 0.93 7.95 19.84; N174 0.87 6.78 17.71; H175 1.06 4.55 19.16; H176 2.40 5.61 19.60; H177 1.08 5.34 20.75; H178 -1.51 7.25 18.83; H179 -1.24 5.51 18.72; H180 -1.22 6.31 20.30; H181 0.40 8.80 19.41; H182 2.00 8.14 19.76; H183 0.67 7.88 20.90; C184 -1.06 8.40 15.70; N185 0.36 8.43 15.35; C186 0.92 9.76 15.63; H187 -1.62 9.14 15.10; H188 -1.49 7.42 15.50; H189 -1.23 8.64 16.76; H190 1.91 9.83 15.20; H191 0.98 9.96 16.71; H192 0.27 10.53 15.20; C193 2.04 3.96 15.44; N194 1.01 5.00 15.41; C195 -0.28 4.43 15.80; H196 2.98 4.36 15.05; H197 1.74 3.13 14.80; H198 2.19 3.58 16.46; H199 -1.08 5.17 15.68; H200 -0.27 4.07 16.84; H201 -0.51 3.58 15.15", "the saddle": "Al100 1.82 5.05 11.22; Al107 -0.87 4.75 11.74; Al110 2.63 7.79 11.82; O114 1.58 6.93 13.17; O121 0.70 4.51 12.56; H135 1.07 6.11 12.97; H141 1.10 4.60 13.69; W155 1.63 6.94 15.36; C156 5.30 6.13 16.29; C157 4.54 7.46 16.30; C158 5.43 8.55 15.71; C159 4.16 7.84 17.73; N160 3.36 7.32 15.46; H161 5.50 5.83 15.26; H162 4.70 5.35 16.77; H163 6.24 6.23 16.83; H164 4.87 9.48 15.57; H165 6.27 8.76 16.38; H166 5.86 8.22 14.75; H167 3.51 7.08 18.16; H168 3.62 8.80 17.74; H169 5.05 7.93 18.35; C170 1.31 5.36 19.03; C171 0.58 6.52 18.36; C172 -0.93 6.23 18.37; C173 0.82 7.81 19.16; N174 1.07 6.70 17.02; H175 1.12 4.42 18.51; H176 2.39 5.52 19.04; H177 0.98 5.25 20.07; H178 -1.48 7.05 17.91; H179 -1.16 5.32 17.82; H180 -1.28 6.11 19.39; H181 0.31 8.65 18.69; H182 1.88 8.04 19.22; H183 0.43 7.69 20.18; C184 -0.79 8.62 15.58; N185 0.59 8.70 15.12; C186 1.21 9.92 15.61; H187 -1.38 9.41 15.11; H188 -1.23 7.66 15.30; H189 -0.87 8.71 16.67; H190 2.18 10.06 15.13; H191 1.35 9.91 16.70; H192 0.57 10.78 15.38; C193 2.40 3.99 15.43; N194 1.30 4.83 14.94; C195 0.04 4.31 15.47; H196 3.32 4.27 14.92; H197 2.18 2.94 15.20; H198 2.53 4.09 16.51; H199 -0.80 4.94 15.15; H200 0.05 4.26 16.56; H201 -0.13 3.30 15.07", "the path's end": "Al100 1.81 5.09 11.24; Al107 -0.91 4.73 11.71; Al110 2.59 7.74 11.89; O114 1.64 6.81 13.22; O121 0.66 4.44 12.58; H135 0.79 5.23 13.16; H141 2.49 4.70 13.99; W155 1.86 7.07 15.18; C156 5.47 7.02 16.64; C157 4.50 8.18 16.38; C158 5.31 9.34 15.76; C159 3.88 8.64 17.70; N160 3.48 7.76 15.44; H161 5.87 6.64 15.69; H162 4.97 6.22 17.17; H163 6.31 7.38 17.25; H164 4.64 10.11 15.37; H165 5.96 9.79 16.51; H166 5.95 8.95 14.97; H167 3.29 7.83 18.12; H168 3.23 9.50 17.54; H169 4.66 8.91 18.41; C170 1.61 5.41 18.85; C171 0.65 6.33 18.07; C172 -0.72 5.64 17.93; C173 0.46 7.61 18.91; N174 1.21 6.66 16.79; H175 1.74 4.45 18.34; H176 2.59 5.88 18.95; H177 1.22 5.20 19.85; H178 -1.41 6.27 17.38; H179 -0.62 4.69 17.40; H180 -1.14 5.43 18.92; H181 -0.25 8.28 18.43; H182 1.40 8.14 19.03; H183 0.08 7.36 19.90; C184 -0.77 8.44 15.43; N185 0.60 8.72 15.03; C186 1.03 9.98 15.61; H187 -1.44 9.23 15.06; H188 -1.10 7.49 15.02; H189 -0.89 8.39 16.53; H190 2.02 10.25 15.22; H191 1.09 9.94 16.71; H192 0.31 10.78 15.36; C193 3.55 4.36 15.65; N194 2.31 4.82 15.01; C195 1.20 3.94 15.41; H196 4.40 4.88 15.20; H197 3.67 3.28 15.51; H198 3.53 4.57 16.71; H199 0.25 4.36 15.09; H200 1.19 3.84 16.49; H201 1.31 2.96 14.94"}, "notes_on_the_results": {"doubts": ["The program warned of the lowest product in HSE06-D3(BJ) (dispersion reference change).", "What leaves is still bonded at the path's end (W155–N194), yet its leaving costs little or nothing. The surface's rearrangement afterwards probably hides that cost, so the desorption energy and the largest rise may be far too low.", "By the path's end, O114–H135 parted too. The equation doesn't show that, and the energies include it.", "Another proposed path, which might be lower, came to nothing in DFT. The path has a hump, at which no saddle was found."]}, "run_times": ["search for the step's paths with the learned potential PET-MAD and D3(BJ) (201 atoms): 12,296 s on 16 vCPUs (AMD EPYC).", "first guesses at the step's saddles with the learned potential PET-MAD and D3(BJ) (201 atoms): 1,465 s on 16 vCPUs (AMD EPYC).", "searches for saddles and their ends with a learned potential, and not DFT, 3 runs (201 atoms): 56 to 406 s each on one shared H100.", "relaxations with a learned potential, and not DFT, 2 runs (191 to 201 atoms): 36 to 63 s each on one shared H100.", "checks of the proposed structures with the learned potential PET-MAD and D3(BJ), 2 runs (201 atoms): 80 to 724 s each on 8 vCPUs (AMD EPYC, Intel Xeon).", "r²SCAN+rVV10 relaxation in our DFT code, with the learned potential PET-MAD choosing the steps, 11 runs (154 to 201 atoms): 34 to 331 s each on 16 vCPUs (AMD EPYC, Intel Xeon).", "r²SCAN+rVV10 single point in our DFT code, with a search for lower electronic states, 16 runs (154 to 201 atoms): 51 to 1,100 s each on 16 vCPUs (AMD EPYC, AMD EPYC 9755, Intel Xeon).", "r²SCAN+rVV10 relaxation of a molecule in our DFT code, with the learned potential PET-MAD choosing the steps (47 atoms): 56 s on 16 vCPUs (AMD EPYC).", "r²SCAN+rVV10 single point of a molecule in our DFT code, with a search for lower electronic states, 2 runs (47 atoms): 54 to 127 s each on 16 vCPUs (AMD EPYC, Intel Xeon).", "r²SCAN+rVV10 search for saddles and their ends in our DFT code, with the learned potential PET-MAD choosing the steps (201 atoms): 10,707 s on 16 vCPUs (Intel Xeon).", "search for the lowest product with the learned potential PET-MAD and D3(BJ) (201 atoms): 1,537 s on 16 vCPUs (AMD EPYC).", "r²SCAN+rVV10 relaxation of a molecule in our DFT code, with the learned potential PET-MAD choosing the steps, 2 runs (10 atoms): 29 to 36 s each on 8 vCPUs (AMD EPYC, Intel Xeon).", "r²SCAN+rVV10 single point of a molecule in our DFT code, with a search for lower electronic states, 3 runs (10 atoms): 22 to 38 s each on 8 vCPUs (AMD EPYC, Intel Xeon).", "rev-vdW-DF2 single point in our DFT code, with a search for lower electronic states, 2 runs (154 to 191 atoms): 34 to 105 s each on 16 vCPUs (AMD EPYC).", "RPBE single point in our DFT code, with a search for lower electronic states, 2 runs (154 to 191 atoms): 23 to 56 s each on 16 vCPUs (AMD EPYC).", "HSE06-D3(BJ) single point in our DFT code, with a search for lower electronic states (191 atoms): 26 s on one H100.", "ωB97M-V single point in our DFT code, with a search for lower electronic states (191 atoms): 30 s on one H100.", "rev-vdW-DF2 single point of a molecule in our DFT code, with a search for lower electronic states (47 atoms): 45 s on 16 vCPUs (AMD EPYC).", "RPBE single point of a molecule in our DFT code, with a search for lower electronic states (47 atoms): 26 s on 16 vCPUs (AMD EPYC).", "HSE06-D3(BJ) single point of a molecule in our DFT code, with a search for lower electronic states (47 atoms): 17 s on one H200.", "ωB97M-V single point of a molecule in our DFT code, with a search for lower electronic states (47 atoms): 39 s on one H200.", "rev-vdW-DF2 single point of a molecule in our DFT code, with a search for lower electronic states (10 atoms): 22 s on 8 vCPUs (AMD EPYC).", "RPBE single point of a molecule in our DFT code, with a search for lower electronic states (10 atoms): 26 s on 8 vCPUs (Intel Xeon).", "HSE06-D3(BJ) single point of a molecule in our DFT code, with a search for lower electronic states (10 atoms): 63 s on 8 vCPUs (Intel Xeon).", "ωB97M-V single point of a molecule in our DFT code, with a search for lower electronic states (10 atoms): 63 s on 8 vCPUs (AMD EPYC).", "HSE06-D3(BJ) single point in our DFT code, with a search for lower electronic states (154 atoms): 17 s on one H200.", "ωB97M-V single point in our DFT code, with a search for lower electronic states (154 atoms): 31 s on one H200.", "rev-vdW-DF2 single points on 4 structures in our DFT code, with a search for lower electronic states (201 atoms): 669 s on 16 vCPUs (Intel Xeon).", "RPBE single points on 4 structures in our DFT code, with a search for lower electronic states (201 atoms): 117 s on 16 vCPUs (AMD EPYC).", "HSE06-D3(BJ) single points on 4 structures in our DFT code, with a search for lower electronic states (201 atoms): 61 s on one H100.", "ωB97M-V single points on 4 structures in our DFT code, with a search for lower electronic states (201 atoms): 161 s on one H100.", "r²SCAN+rVV10 single points on 4 structures in our DFT code, with a search for lower electronic states (201 atoms): 2,102 s on 16 vCPUs (Intel Xeon).", "r²SCAN+rVV10 force constants by finite differences in our DFT code, 6 runs (47 to 201 atoms): 377 to 2,002 s each on 16 vCPUs (AMD EPYC, Intel Xeon).", "r²SCAN+rVV10 force constants by finite differences in our DFT code (10 atoms): 194 s on 8 vCPUs (AMD EPYC)."]}